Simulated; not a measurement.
{"formula": "WS2", "space_group": "P6_3/mmc", "property": "point defect", "of": {"defect": "Tm on W's site"}, "method": {"name": "r²SCAN+rVV10 supercell at one k-point, searched from several starting structures in PBEsol, corrected for its size, and set against HSE06's band edges, with the 4f electrons of Tm held in the core, as many as Tm³⁺ has", "program": "VASP 6.6.1, with our DFT code for the band edges and the permittivity, and pydefect 0.10.1 for the correction", "known_error": "This sort of defect wasn't checked systematically, but donors' levels deeper than 0.1 eV were 0.4 eV from measured ones on average, and anion vacancies' 0.6 eV; any level at which the 4f shell of Tm gains or loses an electron is missing, and so is any charge that needs one; formation energies were 0.5 eV off for Schottky and Frenkel pairs, nearly all in halides, and a like calculation of neutral oxygen vacancies was 0.8 eV off."}, "notes": ["Charges from +1 to −1 were calculated, in a supercell of 54 atoms whose images lie 9.5 Å apart. There, at one mean-value k-point, away from Γ, VASP relaxed nine defect structures with PBEsol, and then, with r²SCAN+rVV10, the best at each charge that the defect held. A relaxation stops, often at its first step in the second functional, once it is predicted to gain under 4 meV more in the first or 8 meV in the second, and that gain is counted. One that runs out of steps may have up to 50 meV left. The size correction (after Kumagai and Oba) uses a static permittivity of 5.2 to 13.2 by axis.", "The 4f electrons of Tm are held in the core, so any band edge, level or trapping that they would bring is left out.", "The remaining notes are on the crystal's structure and ground state.", "A crystal with this formula and space group has been made, but this one began from another, predicted structure, and needn't have the same arrangement of atoms.", "The gap in r²SCAN+rVV10 is typically 20 to 30% too narrow, by our tests."], "caution": "Some of these results are doubtful; see the notes after them.", "structure": {"cell": {"a": 3.173, "c": 12.623}, "sites": [["W", "2b", 0, 0, 0.25], ["S", "4f", "1/3", "2/3", 0.1263]], "relaxed_in": "r²SCAN+rVV10", "starting_structure": "a calculated one from the Open Quantum Materials Database"}, "values": {"host_band_gap_eV": 1.66, "stable_charges": [0, -1], "further_charges_may_be_stable": true, "transition_levels": [{"charges": "0/-1", "above_valence_band_eV": 0.22, "below_conduction_band_eV": 1.44}], "formation_energy_with_fermi_level_at_valence_band_top_eV": {"+1": 4.22, "0": 3.88, "-1": 4.1}, "formation_energy_with_fermi_level_in_mid_gap_eV": null, "growth_for_these_energies": {"favours_the_defect": "most", "chemical_potentials_from_elements_at_0_K_eV": {"Tm": -6.08, "W": -2.73}, "in_equilibrium_with": ["elemental S", "solid Tm₁₀S₁₉ from the Materials Project"]}, "unpaired_electrons_outside_4f_shells": {"0": 1, "-1": 0}, "capture_of_a_carrier": {"charge_before": 0, "captures": "electron", "zero_phonon_line_eV": 1.44, "relaxation_energy_eV": 0.01, "mean_phonon_energy_meV": null, "huang_rhys_factor": null, "classical_barrier_to_nonradiative_capture_eV": null, "emission_peak_if_radiative_eV": 1.43, "emission_width_at_300_K_eV": 0.07}}, "ground_state": {"method": "r²SCAN+rVV10", "program": "our DFT code", "energy_above_hull_meV_per_atom": 6, "magnetic_order": "none"}, "notes_on_the_results": {"notes": ["Aligned by the mean electrostatic potential, HSE06's valence-band top lies 0.23 eV below r²SCAN+rVV10's, and its conduction-band bottom 0.19 eV above r²SCAN+rVV10's, whose gap is 1.23 eV with the supercell's settings. These values leave out spin–orbit coupling, which narrows the ground state's gap by 0.06 eV. Unless it is said below, a deep level stays put while those edges move, so its depth changes by that edge's shift.", "No positive state was found to be stable in the gap (though the crossing (+1/0) lies only 0.34 eV inside the valence band).", "At a charge of −1, it has 6 S at 2.55 Å, where W had 6 S at 2.41 Å. At a charge of 0, with one unpaired electron and 48% of the atoms' spin on two W, it has 6 S at 2.54 to 2.56 Å, where W had 6 S at 2.41 Å.", "At a charge of 0 the defect can capture an electron from the conduction-band bottom, which frees 1.44 eV. The atoms then move, by 0.9 amu^½ Å in mass-weighted distance, and give 0.01 eV to phonons, so the emission peaks at 1.43 eV. They relax too little within the cell for the phonons' energy to be told from noise, but by a classical estimate the band is 0.07 eV wide at half its height at 300 K. As it came, that energy is 36 meV, for a Huang–Rhys factor of 0.4, which is only for information. The two states' parabolas cross 34.3 eV up, which is the classical barrier to capture without light. Any error in HSE06's gap passes into these energies. This isn't the light of a transition within Tm's own d or f shells, which wasn't calculated. With so little relaxation the barrier can't be told from noise either. In our tests in GaN, this method's emission peaks were 0.15 to 0.9 eV too low.", "These numbers aren't settled, and are only for information. In mid-gap the formation energy came out at 3.27 eV.", "At a charge of +1, where it isn't stable, the last carriers may be the band's own, which only so small a cell holds near the defect. No charge more negative than −1 was calculated, though it may reach one, so a level may be missing, and the formation energy too high. This Tm has three valence electrons fewer than the W that it replaces, so the defect could take electrons as far as a charge of −3, and may well have further acceptor levels. Only the nearest neighbours are listed, so longer bonds may be left out.", "The remaining notes are on the crystal's structure and ground state.", "The crystal lies 6 meV per atom above another structure of this formula, a measured one (COD 9012191) in space group P6_3/mmc too but with its atoms arranged differently."]}, "run_times": {"this_property": ["Our DFT code, r²SCAN single point, 2 runs (6 atoms): 3 s (98 k-points) and 4 s (432 k-points) on 4 vCPUs (AMD EPYC).", "Our DFT code, r²SCAN single point with band energies, 4 runs (6 atoms): from 3 s (98 k-points, bands at 14 k-points) to 6 s (243 k-points, bands at 4 k-points) on 4 vCPUs (AMD EPYC), summing to 19 s.", "Our DFT code, HSE06 single point with band energies (6 atoms, 243 k-points, bands at 4 k-points): 52 s on 16 vCPUs (AMD EPYC).", "Our DFT code, r²SCAN DFPT Γ-point phonons, permittivity and Born charges with their ground state (6 atoms, 243 k-points, further k-points of its own for the field's response): 17 s on 16 vCPUs (AMD EPYC).", "pydefect, finite-size charge corrections, 11 runs: 2 to 3 s each on 4 vCPUs, summing to 29 s.", "Its runs, timed or not, include those on the perfect crystal, and any on an element, but not those behind its hull of competing phases."]}}